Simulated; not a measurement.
{"film": "amorphous InGaZnO₄ (cooled at 3 K/ps)", "defect": "an oxygen vacancy", "method": "Plane-wave PAW DFT in VASP 6.6.1, with the potentials In_d, Ga_d_GW, Zn, O and H, at 450 eV, in a periodic amorphous cell of about 72 metal atoms, made self-consistent at the one k-point (¼, ¼, ¼). Each run begins with a rough one in PBEsol, which in a charged cell gives a BRMIX warning, as it starts from neutral atoms. Every run is a single point at a structure that r²SCAN relaxed in our DFT code, in a cell that a learned potential had quenched. A defect's structure is a minimum from a search about one site. It needn't be the lowest there, nor its charge the stable one. The cell has one defect for about 100 O, and a uniform background cancels any charge. Its O are matched to the perfect film's by the least movement, which also names any vacant site, and a distance from the defect is from the nearest of that site and its H. r²SCAN and LAK are meta-GGAs, and HSE06 is a screened hybrid. A quadrupole coupling, as NMR sees it, is C_Q = eQV_zz/h, where V_zz is the largest principal value in size of the electric field gradient at the nucleus, with the atoms at rest and no spin. η is that tensor's asymmetry, from 0 to 1, and near 1 the sign of C_Q means little. Q is 2.85783 for ²H, −25.58 for ¹⁷O, 772 for ¹¹⁵In, 107 for ⁷¹Ga and 122 for ⁶⁷Zn, in mb (Pyykkö, Mol. Phys. 116, 1328, 2018), the last good to 8%. The cores are frozen, so their polarisation is left out. The atoms described are any H, any hydroxyl's O, the nearest metal to any H on metal and, where electrons are trapped, the nearby metal or pair of metals whose spheres gain most s electrons in r²SCAN. Beside an H, those must also match the metals that hold the electrons in our DFT code. If that leaves no O or no metal, the most changed one is added, which is that within 4 Å whose 1s level the defect moves most, up or down. In, Ga and Zn count as bonded to O within 2.65, 2.35 and 2.5 Å, and to H within 2.45, 2.2 and 2.25, and H to O within 1.3.", "film's_making": "The film is modelled by 8 cubic, periodic and stoichiometric cells of 168 atoms, with no surface and no hydrogen of their own. A learned potential cooled each from a melt, at 3 K/ps from 1,900 to 700 K, at no pressure. r²SCAN relaxed the cells to zero pressure, though a cube keeps a shear stress of about 1 GPa, and aged them: it put a vacancy (neutral, and +2) or a proton at each O, or a hydride beside each metal atom, relaxed, undid that and relaxed again, and kept any form that was over 0.04 eV lower with no O–O or metal–metal bond. A wider search can still find lower ones. A sputtered or ALD film isn't made so, and its structure may differ.", "known_errors": "Against PySCF's r²SCAN with all electrons in 11 small molecules, the gradients at In, Ga and Zn were on average 10 to 12% too small with the usual potentials, and 2 to 4% with semicore ones, which free the next s and p shells. With either they were about 4% too small at O, and 3% too large at H. In four cells of amorphous InGaZnO₄, semicore potentials raised In's by 10%, Ga's by 9% and Zn's by 4%. No value here is corrected for that. In five defects' cells with the usual potentials, a cutoff of 600 eV or four k-points moved an element's in r²SCAN by under 1% on average. No larger cell was tried, and no second code has repeated a film.", "lab_check": "Against seven measured couplings of Zn, Ga and O in crystalline oxides and hydroxides, r²SCAN's median miss was 20%, which misses our bar of 15%, LAK's 20% and HSE06's 18%. r²SCAN's were 20 to 26% too small at three Ga, 43% at the one Zn, and up to 17% too large at three O. With semicore potentials, which we tried afterwards, its median miss was 18%. We found none at In or H, or in a film.", "series": "Quadrupole couplings: oxygen vacancies in amorphous InGaZnO₄ (cooled at 3 K/ps)", "cell": {"name": "cell 7, site 75", "atoms_with_no_defect": "In24 Ga24 Zn24 O96", "side_Å": 12.9, "film's_density_g/cm³": 5.88}, "charge": "0", "metals_about_the_vacant_site_in_the_perfect_film": "In3", "atoms_within_4_Å_of_the_defect_or_described_below,_by_their_numbers_in_this_cell,_xyz_in_Å": "the vacant site: 0.00 0.00 0.00; In 15: 0.82 0.47 1.60; In 8: -1.57 1.24 0.18; In 13: 0.14 -1.94 -0.88; O 99: -2.62 -0.25 -0.98; O 84: 2.72 0.32 0.84; Zn 64: 2.62 0.37 -1.18; O 145: 2.08 -1.47 -1.52; O 124: 1.80 2.15 -1.22; O 101: -2.39 -0.14 1.93; O 147: -0.74 2.47 1.71; O 149: -1.68 -2.63 -0.06; O 161: -1.33 2.39 -1.55; O 112: 0.11 -1.18 3.00; O 150: 1.20 -2.91 0.84; Ga 28: -2.96 -1.57 0.76; O 144: -0.78 -2.04 -2.84; Ga 31: 0.37 3.05 -1.90; Ga 33: -2.51 -1.46 -2.39; Ga 42: -1.50 -0.44 3.56; Ga 38: 0.83 -2.85 2.65", "nuclei": [{"nucleus": "¹⁷O of atom 147", "is": "the most changed O within 4 Å", "neighbours_(and_how_many_O_each_metal_has)": "Zn at 1.98 Å (4 O), In at 2.08 Å (5 O), In at 2.13 Å (5 O), In at 2.54 Å (4 O)", "from_the_defect_Å": 3.09, "in_the_perfect_film": "Zn at 2.03 Å (4 O), In at 2.16 Å (5 O), In at 2.17 Å (6 O), In at 2.31 Å (5 O)", "moved_from_there_Å": 0.19, "in_the_perfect_film_in_r²SCAN": {"C_Q_MHz": -2.79, "η": 0.15}, "C_Q_MHz": {"r²SCAN": -2.83, "LAK": -2.59, "HSE06": -2.96}, "η": {"r²SCAN": 0.6, "LAK": 0.57, "HSE06": 0.6}}, {"nucleus": "¹¹⁵In of atom 15", "is": "a metal with a share of the trapped electrons", "neighbours": "O at 2.06, 2.20, 2.27 and 2.54 Å; nearest metal In at 2.88 Å", "from_the_defect_Å": 1.86, "in_the_perfect_film": "O at 2.04, 2.06, 2.13, 2.20 and 2.31 Å; nearest metal In at 3.14 Å", "moved_from_there_Å": 0.22, "s_electrons_gained_in_r²SCAN": 0.15, "in_the_perfect_film_in_r²SCAN": {"C_Q_MHz": 293, "η": 0.51}, "C_Q_MHz": {"r²SCAN": 302, "LAK": 306, "HSE06": 320}, "η": {"r²SCAN": 0.91, "LAK": 0.93, "HSE06": 0.93}}, {"nucleus": "¹¹⁵In of atom 8", "is": "a metal with a share of the trapped electrons", "neighbours": "O at 2.09, 2.13, 2.16, 2.23 and 2.38 Å; nearest metal In at 2.88 Å", "from_the_defect_Å": 2.01, "in_the_perfect_film": "O at 2.08, 2.09, 2.15, 2.17, 2.18 and 2.41 Å; nearest metal Zn at 2.99 Å", "moved_from_there_Å": 0.16, "s_electrons_gained_in_r²SCAN": 0.04, "in_the_perfect_film_in_r²SCAN": {"C_Q_MHz": -86, "η": 0.48}, "C_Q_MHz": {"r²SCAN": -128, "LAK": -124, "HSE06": -134}, "η": {"r²SCAN": 0.64, "LAK": 0.57, "HSE06": 0.63}}], "other_atoms_within_4_Å": {"columns": "the atom (and its neighbours), its distance from the defect in Å, C_Q in MHz in the perfect film in r²SCAN, the same here in r²SCAN, LAK and HSE06, and η here in r²SCAN", "rows": ["In 13 (5 O, was 6 O) 2.14 188 -203 -201 -221 0.35", "O 99 (InGa2Zn) 2.81 3.14 3.11 2.95 3.21 0.88", "O 84 (InGaZn) 2.86 4.76 4.76 4.40 4.95 0.54", "Zn 64 (4 O) 2.90 -18.8 18.2 18.6 18.7 0.62", "O 145 (InZn3) 2.96 -1.86 -2.68 -2.50 -2.74 0.82", "O 124 (GaZn2) 3.06 5.23 5.20 4.81 5.39 0.28", "O 101 (In2Ga2) 3.08 -3.96 -3.78 -3.68 -3.89 0.24", "O 149 (InGaZn) 3.12 4.27 4.66 4.39 4.80 0.45", "O 161 (InGaZn) 3.14 3.73 4.00 3.66 4.16 0.43", "O 112 (InGa2) 3.22 5.74 5.32 5.03 5.53 0.56", "O 150 (InGa2Zn) 3.26 2.06 1.61 1.50 1.72 0.83", "Ga 28 (5 O) 3.43 -22.9 -20.9 -21.2 -21.8 0.76", "O 144 (In2GaZn) 3.59 -2.41 -2.30 -2.22 -2.40 0.41", "Ga 31 (4 O) 3.61 13.3 12.2 12.3 12.7 0.46", "Ga 33 (4 O) 3.76 -17.7 -18.3 -18.3 -19.1 0.60", "Ga 42 (4 O) 3.89 23.9 22.2 22.2 22.9 0.15", "Ga 38 (4 O) 3.98 -16.4 15.4 15.4 16.0 0.90"]}, "run_times": ["r²SCAN ground state, with core levels and field gradients, in VASP, 2 runs (167 to 168 atoms): 936 to 1,044 s each on 16 vCPUs (Intel Xeon).", "LAK ground state, with core levels and field gradients, in VASP (167 atoms): 782 s on 16 vCPUs (AMD EPYC).", "HSE06 ground state, with core levels and field gradients, in VASP (167 atoms): 4,258 s on 16 vCPUs (Intel Xeon)."]}